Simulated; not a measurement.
{"material": "amorphous SiO₂/largely crystalline HfO₂ with an oxide layer of 75% Sr and 25% Nb", "family": "dipole layers between amorphous silica and largely crystalline hafnia", "design": {"dopant": "Nb", "codopant": "Sr", "share": 75}, "added_cations_1e14_per_cm2": {"Nb": 1.81, "Sr": 5.44}, "method": "Learned potentials made this structure. NEP89 quenched the two films, and PET-MAD relaxed them, and then, with every mass set to 25 u, melted the middle of the stack at 5000 K, held it at 3200 K for 4.5 ps, cooled it to 1400 K in 9 ps and then to 100 K, and relaxed it. r²SCAN at 500 eV (PAW, Γ point, dipole correction) then relaxed it for up to 12 steps, towards 0.12 eV/Å. Atoms tagged 0 stayed where the potentials put them, and those tagged 2 moved as one body. The undoped stacks' and crystalline oxides' values were calculated beforehand in the DFT code, with the same PAW files. A threshold shift is the vacuum step of a blank, which is the same stack with a layer of HfO₂, less this stack's.", "check_against_measurements": "This method missed its check: for six elements, differences between mean shifts were 0.32 V off, where 0.25 was allowed and predicting no change gives 0.44. That supports a large change's direction, and not its size. The other quantities are unchecked. No measured shift was compared for Nb. Measured with Sr alone, in other stacks: the most negative of five caps of unknown dose (Kirsch et al., Applied Physics Letters, 2008), whose shifts were 0.25 to 0.6 V in size (Sivasubramani et al., VLSI Symposium 2007).", "limits": "There is no silicon channel, gate metal or fixed charge, and the layer was put at the interface by hand. The potentials have no explicit long-range electrostatics. PET-MAD's energies favour large dipoles more than r²SCAN's do, so it probably exaggerates differences between layers. The slab's free faces can set its gap. The melt's height is fixed by an assumed volume for each oxide, which the added thickness mostly repeats.", "note": "This is one small glass. Its step scatters from glass to glass by 0.6 to 1.2 V, depending on the layer, so only the mean of many is a prediction. A state's shares are as the DFT code divides it among the atoms, and another division would give other shares.", "zero_of_the_shifts": "The blank only adds HfO₂ to HfO₂, which should shift nothing, yet its vacuum step lies 0.26 ± 0.05 V from that of the stack with no layer, for an unknown cause. So the zero of these shifts is unsure by about that much, and those from the blank were mostly more negative than the measured ones.", "threshold_shift_of_all_cells_V": {"mean": -0.974, "standard_error": 0.083, "cells": 128, "mean_from_the_stack_with_no_layer": -0.709}, "r2SCAN": {"vacuum_step_hafnia_less_silica_eV": -1.289, "slab_gap_eV": 3.988, "highest_filled_state_shares": {"O": 0.93, "Si": 0.05, "Hf": 0.0, "Sr": 0.02, "Nb": 0.0}, "lowest_empty_state_shares": {"O": 0.34, "Si": 0.01, "Hf": 0.02, "Sr": 0.01, "Nb": 0.61}, "threshold_shift_V": -0.536, "largest_force_left_eV_per_angstrom": 0.099, "dopants": {"Nb": {"effective_coordination_number": 4.58, "oxygen_bond_angstrom": 1.898, "share_of_its_oxygens_on_Si": 0.33, "share_of_its_oxygens_on_Hf": 0.33}, "Sr": {"effective_coordination_number": 5.48, "oxygen_bond_angstrom": 2.538, "share_of_its_oxygens_on_Si": 0.45, "share_of_its_oxygens_on_Hf": 0.48}}, "Si_O_Si_bridges": 41, "oxygens_on_one_Si": 14, "O_O_bonds": 0}, "structure_from_the_learned_potentials": {"cell_angstrom": [10.5, 10.5, 29.0], "elements": "O Si O O O O O O Si Si O O O Si O O O Si O O Si O O O Si Si O Si Si Si Si O O O O O O Si Si O Si O Si O O O O O Si Si O O O Si O O O Si O O Si O Si O O Si Si O O O O O Hf O O O Hf O O O O O O O O O Hf O Hf O O O O O O O Hf O O O O O Hf O Hf O O O Hf O Hf Hf Hf O O O Hf O Hf Hf O O O Hf Hf O Hf O Hf O O Hf O O O Hf O Hf Hf Hf O Hf O O Sr O Sr O O O O Sr Sr O O O O Sr Nb O O Nb Sr", "tags": "1100001100011111010100011011000110001000100101011100010010010101011010002121112222112222121221221112211112122222121211112112212221221111121221111111111111111111111", "positions_angstrom": [[1.436, 4.104, 11.929], [0.752, 1.256, 9.181], [7.84, 9.416, 5.565], [8.157, 5.403, 7.354], [1.144, 0.239, 5.811], [3.814, 4.537, 5.552], [6.594, 8.913, 10.344], [6.524, 0.937, 9.712], [5.002, 1.686, 6.087], [2.759, 5.348, 6.514], [5.724, 2.92, 5.341], [4.851, 10.498, 14.422], [4.267, 10.034, 9.418], [3.734, 9.958, 13.377], [6.295, 5.672, 14.035], [7.612, 6.394, 16.203], [7.448, 3.324, 8.862], [8.544, 4.981, 11.315], [1.737, 1.59, 7.933], [3.846, 0.142, 11.879], [8.158, 5.497, 5.726], [0.932, 2.723, 5.613], [3.029, 6.828, 5.933], [9.089, 5.036, 9.777], [0.77, 8.488, 11.283], [9.995, 9.21, 8.617], [10.138, 8.372, 10.04], [0.3, 3.05, 11.593], [6.322, 9.556, 6.131], [4.019, 7.942, 6.549], [8.679, 4.283, 8.404], [5.3, 5.74, 9.897], [8.814, 6.267, 12.178], [1.177, 5.092, 6.413], [6.14, 9.698, 7.748], [0.122, 8.522, 5.568], [6.776, 9.638, 17.088], [4.744, 5.787, 8.411], [5.435, 4.437, 5.796], [9.903, 0.354, 8.666], [4.998, 4.699, 13.821], [5.652, 0.36, 5.47], [0.051, 3.935, 6.191], [4.52, 4.753, 12.198], [9.838, 3.474, 7.586], [5.152, 3.136, 10.092], [8.956, 8.503, 7.604], [1.895, 0.661, 10.198], [3.093, 10.098, 10.484], [6.154, 2.335, 9.014], [4.578, 7.365, 7.985], [5.369, 8.294, 5.717], [9.338, 4.465, 5.237], [6.574, 6.911, 15.074], [8.583, 6.984, 5.326], [2.973, 9.179, 6.458], [0.158, 2.478, 10.068], [1.333, 9.26, 6.415], [5.412, 1.902, 7.632], [9.327, 3.679, 12.02], [9.041, 8.372, 5.982], [3.676, 8.356, 13.397], [1.845, 1.586, 6.314], [7.061, 8.302, 14.451], [5.596, 4.886, 7.358], [5.489, 4.512, 10.919], [5.929, 9.922, 9.348], [3.397, 1.702, 5.904], [0.998, 7.428, 12.492], [3.217, 5.222, 8.097], [0.969, 8.95, 7.972], [6.674, 5.241, 5.097], [6.324, 7.701, 23.477], [1.069, 8.18, 18.517], [10.28, 5.963, 23.85], [3.674, 5.874, 20.329], [7.773, 6.215, 18.177], [3.106, 4.78, 17.685], [2.222, 9.459, 23.897], [5.027, 9.45, 23.846], [2.54, 4.204, 22.073], [10.321, 4.214, 21.887], [3.829, 9.328, 20.126], [8.98, 2.449, 20.3], [2.222, 5.953, 23.891], [7.796, 0.704, 22.086], [6.322, 0.702, 23.473], [7.468, 9.455, 23.903], [4.998, 7.398, 19.767], [10.327, 0.706, 21.89], [8.461, 4.392, 18.256], [10.272, 2.466, 23.841], [2.546, 0.704, 22.082], [4.276, 0.029, 17.658], [5.077, 7.696, 21.888], [7.799, 7.709, 22.092], [2.634, 9.207, 18.14], [6.354, 0.993, 19.361], [6.062, 5.821, 19.033], [5.07, 4.2, 21.881], [2.216, 2.458, 23.892], [6.622, 8.466, 19.563], [7.649, 10.023, 18.901], [9.264, 9.476, 20.269], [4.421, 0.728, 19.588], [10.329, 7.72, 21.897], [9.603, 3.634, 15.158], [7.793, 4.21, 22.08], [3.66, 5.953, 22.364], [7.463, 2.455, 23.892], [8.911, 5.959, 22.376], [1.073, 4.207, 23.47], [1.86, 8.208, 14.308], [5.076, 0.697, 21.885], [8.949, 6.006, 20.197], [5.025, 5.946, 23.842], [5.087, 9.415, 16.099], [0.083, 9.789, 11.962], [10.187, 7.651, 19.748], [3.336, 6.273, 16.422], [5.021, 2.454, 23.839], [9.352, 0.417, 18.114], [1.632, 6.55, 15.389], [1.078, 7.709, 23.48], [1.073, 0.708, 23.475], [1.197, 2.916, 20.071], [3.662, 9.454, 22.369], [7.468, 5.952, 23.901], [8.906, 2.459, 22.367], [0.942, 5.574, 19.503], [10.278, 9.467, 23.861], [3.657, 2.454, 22.362], [7.817, 1.828, 16.195], [3.926, 2.61, 20.073], [2.924, 8.784, 16.119], [2.588, 4.364, 19.543], [10.461, 2.759, 18.074], [6.318, 4.203, 23.468], [0.133, 1.162, 19.553], [8.915, 9.459, 22.381], [2.547, 7.706, 22.085], [9.994, 4.148, 19.643], [0.019, 0.976, 15.502], [3.891, 7.564, 18.111], [8.882, 9.236, 16.069], [7.006, 4.434, 11.453], [6.518, 3.49, 19.829], [2.213, 10.378, 13.847], [8.918, 7.876, 18.202], [3.821, 5.178, 14.794], [0.608, 1.868, 12.677], [7.568, 2.592, 13.874], [3.151, 2.526, 12.699], [0.051, 8.99, 14.484], [5.274, 3.134, 13.953], [5.163, 7.306, 15.862], [8.684, 0.399, 13.523], [0.134, 5.38, 13.694], [9.527, 2.319, 16.438], [2.277, 8.719, 10.689], [1.909, 0.389, 19.04], [10.494, 0.288, 13.651], [8.003, 8.636, 12.138]]}, "structure_after_r2SCAN": {"cell_angstrom": [10.5, 10.5, 29.0], "elements": "O Si O O O O O O Si Si O O O Si O O O Si O O Si O O O Si Si O Si Si Si Si O O O O O O Si Si O Si O Si O O O O O Si Si O O O Si O O O Si O O Si O Si O O Si Si O O O O O Hf O O O Hf O O O O O O O O O Hf O Hf O O O O O O O Hf O O O O O Hf O Hf O O O Hf O Hf Hf Hf O O O Hf O Hf Hf O O O Hf Hf O Hf O Hf O O Hf O O O Hf O Hf Hf Hf O Hf O O Sr O Sr O O O O Sr Sr O O O O Sr Nb O O Nb Sr", "tags": "1100001100011111010100011011000110001000100101011100010010010101011010002121112222112222121221221112211112122222121211112112212221221111121221111111111111111111111", "positions_angstrom": [[1.328, 4.05, 11.918], [0.748, 1.247, 9.173], [7.84, 9.416, 5.565], [8.157, 5.403, 7.354], [1.144, 0.239, 5.811], [3.814, 4.537, 5.552], [6.543, 8.888, 10.331], [6.509, 0.928, 9.712], [5.002, 1.686, 6.087], [2.759, 5.348, 6.514], [5.724, 2.92, 5.341], [4.672, 10.415, 14.422], [4.239, 10.029, 9.384], [3.593, 9.872, 13.345], [6.097, 5.51, 14.049], [7.246, 6.286, 16.272], [7.448, 3.324, 8.862], [8.472, 4.926, 11.308], [1.737, 1.59, 7.933], [3.801, 0.038, 11.854], [8.158, 5.497, 5.726], [0.932, 2.723, 5.613], [3.029, 6.828, 5.933], [9.054, 5.031, 9.788], [0.729, 8.414, 11.228], [9.995, 9.21, 8.617], [10.103, 8.311, 9.993], [0.2, 2.994, 11.576], [6.322, 9.556, 6.131], [4.019, 7.942, 6.549], [8.679, 4.283, 8.404], [5.288, 5.734, 9.897], [8.756, 6.181, 12.207], [1.177, 5.092, 6.413], [6.14, 9.698, 7.748], [0.122, 8.522, 5.568], [6.498, 9.494, 16.985], [4.744, 5.787, 8.411], [5.435, 4.437, 5.796], [9.903, 0.354, 8.666], [4.813, 4.555, 13.77], [5.652, 0.36, 5.47], [0.051, 3.935, 6.191], [4.39, 4.715, 12.14], [9.838, 3.474, 7.586], [5.119, 3.12, 10.06], [8.956, 8.503, 7.604], [1.89, 0.657, 10.2], [3.058, 10.041, 10.446], [6.152, 2.329, 9.009], [4.578, 7.365, 7.985], [5.369, 8.294, 5.717], [9.338, 4.465, 5.237], [6.331, 6.795, 15.045], [8.583, 6.984, 5.326], [2.973, 9.179, 6.458], [0.119, 2.456, 10.042], [1.333, 9.26, 6.415], [5.412, 1.902, 7.632], [9.215, 3.59, 11.976], [9.041, 8.372, 5.982], [3.524, 8.272, 13.377], [1.845, 1.586, 6.314], [6.958, 8.086, 14.353], [5.596, 4.886, 7.358], [5.417, 4.492, 10.907], [5.903, 9.915, 9.342], [3.397, 1.702, 5.904], [0.921, 7.341, 12.419], [3.217, 5.222, 8.097], [0.969, 8.95, 7.972], [6.674, 5.241, 5.097], [5.9, 7.537, 23.406], [0.796, 7.987, 18.502], [9.856, 5.798, 23.779], [3.221, 5.735, 20.252], [7.32, 6.17, 18.25], [2.723, 4.595, 17.624], [1.798, 9.294, 23.826], [4.603, 9.286, 23.775], [2.117, 4.039, 22.002], [9.897, 4.05, 21.816], [3.46, 9.152, 20.051], [8.568, 2.286, 20.229], [1.799, 5.789, 23.82], [7.372, 0.54, 22.015], [5.898, 0.537, 23.402], [7.044, 9.291, 23.832], [4.579, 7.197, 19.681], [9.903, 0.541, 21.819], [7.976, 4.3, 18.277], [9.848, 2.302, 23.77], [2.122, 0.539, 22.011], [3.968, -0.102, 17.656], [4.653, 7.531, 21.817], [7.375, 7.544, 22.021], [2.273, 9.104, 18.063], [6.012, 0.711, 19.352], [5.556, 5.576, 18.956], [4.646, 4.036, 21.809], [1.792, 2.293, 23.821], [6.334, 8.054, 19.301], [7.325, 9.786, 18.814], [8.863, 9.291, 20.209], [4.069, 0.56, 19.572], [9.905, 7.555, 21.826], [9.403, 3.479, 15.062], [7.369, 4.045, 22.009], [3.237, 5.788, 22.292], [7.04, 2.291, 23.821], [8.487, 5.794, 22.305], [0.649, 4.043, 23.399], [1.688, 8.131, 14.254], [4.652, 0.533, 21.814], [8.543, 5.888, 20.152], [4.602, 5.782, 23.771], [4.759, 9.321, 16.09], [0.056, 9.724, 11.901], [9.863, 7.466, 19.679], [3.111, 6.06, 16.38], [4.598, 2.289, 23.768], [8.972, 0.258, 18.037], [1.47, 6.46, 15.341], [0.655, 7.544, 23.409], [0.649, 0.543, 23.404], [0.776, 2.751, 19.999], [3.238, 9.29, 22.298], [7.044, 5.787, 23.83], [8.482, 2.294, 22.296], [0.522, 5.401, 19.437], [9.854, 9.302, 23.79], [3.233, 2.29, 22.291], [7.561, 1.681, 15.995], [3.528, 2.447, 19.997], [2.61, 8.808, 16.054], [2.176, 4.191, 19.478], [10.029, 2.645, 18.007], [5.895, 4.038, 23.397], [-0.264, 1.016, 19.499], [8.491, 9.294, 22.31], [2.123, 7.542, 22.014], [9.546, 4.001, 19.568], [-0.18, 0.806, 15.462], [3.558, 7.437, 17.983], [8.641, 9.057, 15.99], [6.927, 4.403, 11.457], [6.118, 3.302, 19.722], [2.064, 10.307, 13.757], [8.658, 7.73, 18.124], [3.628, 4.954, 14.772], [0.49, 1.805, 12.65], [7.387, 2.478, 13.698], [3.05, 2.41, 12.506], [-0.14, 8.88, 14.395], [5.089, 2.985, 13.795], [4.878, 7.226, 15.744], [8.564, 0.322, 13.355], [0.025, 5.249, 13.706], [9.257, 2.147, 16.319], [2.228, 8.671, 10.62], [1.51, 0.246, 18.974], [10.358, 0.203, 13.583], [7.948, 8.522, 12.123]]}, "run_times": ["melt and quench of 2 cells with the learned potential PET-MAD, 64 runs (163 atoms): 3,030 to 8,620 s each on 4 vCPUs (AMD EPYC, Intel Xeon).", "r²SCAN relaxation, 128 runs (163 atoms): 146 to 1,236 s each on 16 vCPUs (AMD EPYC, Intel Xeon).", "HSE06 single point, 4 runs (163 atoms): 432 to 804 s each on 16 vCPUs (AMD EPYC)."]}